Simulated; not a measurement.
{"formula": "Ba3BiSb", "space_group": "P2_1/c", "property": "relaxed structure and formation energy", "method": {"name": "r²SCAN+rVV10", "program": "dft"}, "notes": ["A learned potential took the relaxation's first steps, and DFT finished it. No distortion of lower symmetry was looked for, except any that an order of spins or orbitals brings, so the crystal may be unstable against one.", "The values with spin–orbit coupling rest on a further run, with no atom moved. All the others leave it out.", "The hull is built from a list of measured and predicted phases of these elements, in the same method. Most of those were relaxed by a learned potential and then loosely by DFT, which in a few left the potential's cell as it was.", "Without spin–orbit coupling, which lowers free atoms of Tl, Pb, Bi and Po, the cohesive energy is too high.", "A label such as Ba1 counts that element's sites, in the structure's order.", "The formation energy is relative to bcc Ba, rhombohedral Bi and rhombohedral Sb.", "Our list of phases has no other structure of this formula, so none was compared.", "Without spin–orbit coupling, a narrow gap in r²SCAN+rVV10 of a compound of Sb, Te, Hg or Tl can be too wide as well as too narrow.", "With spin–orbit coupling a gap in r²SCAN+rVV10 is usually too narrow, so it needn't be nearer the real one than the gap without."], "caution": "Some of these results are doubtful; see the notes after them.", "values": {"formation_energy_eV_per_atom": -1.202, "energy_above_hull_meV_per_atom": 36, "cohesive_energy_eV_per_atom": 3.61, "band_gap_eV": 0.65, "gap_is_direct": false, "least_direct_gap_eV": 0.71, "density_g_per_cm3": 5.47, "volume_Å3_per_atom": 45.13, "magnetic_order": "none", "formation_energy_with_spin_orbit_eV_per_atom": -1.196, "band_gap_with_spin_orbit_eV": 0.54, "least_direct_gap_with_spin_orbit_eV": 0.61, "dimensions_of_bonding": 3, "is_polar": false, "nearest_neighbours_Å": {"Ba–Sb": 3.36, "Ba–Bi": 3.55}, "neighbours": {"Ba1": "4 Sb at 3.42 to 3.56 Å, 1 Bi at 3.55 Å and 3 Ba (1 at 3.91, 1 at 4.22 and 1 at 4.29 Å)", "Ba2": "2 Sb at 3.55 and 3.72 Å, 3 Bi (1 at 3.63, 1 at 3.64 and 1 at 3.65 Å) and 4 Ba at 3.91 to 4.29 Å", "Ba3": "1 Sb at 3.36 Å, 4 Bi at 3.66 to 4.03 Å and 2 Ba at 4.06 and 4.16 Å", "Bi": "8 Ba at 3.55 to 4.03 Å", "Sb": "7 Ba at 3.36 to 3.72 Å"}, "lowest_mixture_of_other_formulas": [{"formula": "Ba3Bi2", "space_group": "I-42d", "share_of_atoms": 0.5, "formation_energy_eV_per_atom": -1.177, "structure_is_by_analogy": true}, {"formula": "Ba3Sb2", "space_group": "Pnma", "share_of_atoms": 0.5, "formation_energy_eV_per_atom": -1.299, "structure_is_from": "our own calculations"}], "energy_above_that_mixture_meV_per_atom": 36}, "structure": {"cell": {"a": 10.126, "b": 9.435, "c": 9.603, "beta": 100.3}, "sites": [["Ba", "4e", 0.0599, 0.011, 0.2216], ["Ba", "4e", 0.2756, 0.111, 0.5883], ["Ba", "4e", 0.3785, 0.7049, 0.4787], ["Bi", "4e", 0.4115, 0.0659, 0.2639], ["Sb", "4e", 0.065, 0.7135, 0.0196]], "relaxed_in": "r²SCAN+rVV10", "before_relaxation": {"source": "a calculated one from the Alexandria database", "space_group": "P2_1/c", "cell": {"a": 10.231, "b": 9.498, "c": 9.783, "beta": 99.69}, "sites": [["Ba", "4e", 0.0606, 0.0095, 0.2222], ["Ba", "4e", 0.2766, 0.1124, 0.5875], ["Ba", "4e", 0.3774, 0.7024, 0.484], ["Bi", "4e", 0.4132, 0.0665, 0.2654], ["Sb", "4e", 0.0621, 0.7134, 0.0164]]}}, "notes_on_the_results": {"notes": ["With a gap as narrow as this crystal's, r²SCAN+rVV10 can put the wrong valley lowest, as it does in Ge.", "The relaxed crystal is itself among the listed phases, one from Alexandria.", "No moments survive from a start with parallel spins.", "The band gap is indirect, from the zone-boundary point k = (0.5, 0, 0) to Γ. The least direct gap lies at Γ. Here k is in the reciprocal axes of the conventional cell.", "Spin–orbit coupling changes the gap by at most a third, and on average narrows the direct gaps by under a third of the least one, so the bands are taken not to be inverted by it."], "on_the_method": {"known_error": "On compounds with a large volume per atom in our tests, it missed measured formation enthalpies by 0.06 eV per atom and volumes by 1.7% on average. Its competing phases and elements may have used any of our builds. Put on one zero, their energies agreed within 0.13 meV per atom in nine of ten, but about one magnetic run in fifty ended in another state."}}, "run_times": {"relaxation_and_ground_state": ["The learned potential PET-MAD, first guess at the structure, which DFT may not use (20 atoms): 11 s on 4 vCPUs (AMD EPYC).", "r²SCAN+rVV10 single point (20 atoms, 12 k-points, spin-polarised): 13 s on 16 vCPUs (AMD EPYC).", "r²SCAN+rVV10 single point (20 atoms, 16 k-points): 27 s on 4 vCPUs (AMD EPYC).", "r²SCAN+rVV10 relaxation, 2 runs (20 atoms): 20 s (54 k-points, 2 steps) and 30 s (3×3×3 k-mesh, 7 steps) on 16 vCPUs (AMD EPYC).", "r²SCAN+rVV10 single point with band energies, 2 runs (20 atoms, 30 k-points): 21 s (bands at 25 k-points) and 55 s (bands at 81 k-points) on 16 vCPUs (AMD EPYC).", "r²SCAN+rVV10+SOC single point with band energies, 2 runs (20 atoms, 16 k-points): 43 s (with a search for the band edges over many further k-points) and 46 s (bands at 14 k-points) on 16 vCPUs (AMD EPYC).", "Together these used 63 vCPU-minutes."]}}